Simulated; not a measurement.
{"film": "amorphous InGaZnO₄", "defect": "an oxygen vacancy", "method": "Plane-wave PAW DFT in VASP 6.6.1, with the potentials In_d, Ga_d_GW, Zn, O and H, at 450 eV, in a periodic amorphous cell of about 72 metal atoms, made self-consistent at the one k-point (¼, ¼, ¼). Each run begins with a rough one in PBEsol, which in a charged cell gives a BRMIX warning, as it starts from neutral atoms. Every run is a single point at a structure that r²SCAN relaxed in our DFT code, in a cell that a learned potential had quenched. A defect's structure is a minimum from a search about one site. It needn't be the lowest there, nor its charge the stable one. The cell has one defect for about 100 O, and a uniform background cancels any charge. Its O are matched to the perfect film's by the least movement, which also names any vacant site, and a distance from the defect is from the nearest of that site and its H. The O K edge is the absorption of X-rays by one O's 1s electron, in the dipole approximation, as the mean of three polarisations. The cell is made self-consistent, without spin, with a whole 1s electron or half of one taken from that O and from the cell, in the meta-GGA r²SCAN or LAK. With that density held, the empty levels are found at four special k-points. A line's energy is its level, plus the cost in total energy of the whole hole in the same functional, plus one constant for each method, which puts crystalline ZnO's highest peak at 537.6 eV, the median of seven published spectra, which span 1.1 eV. Lines are Gaussians, 1 eV wide at half height, and there are no vibrations or excitations of a second electron. Everything is for 528 to 548 eV. The edge is where the cross-section first reaches 0.25 Mb, the mean energy is weighted by it, and a peak is a maximum that stands out by 3% of the highest. An initial-state shift is the depth of r²SCAN's 1s level with no hole, less the mean in the perfect cell. For that, the levels of the half of the atoms that lie furthest from the defect are aligned with the perfect cell's. The O is the hydroxyl's, or at a vacancy the one within 4 Å whose level the vacancy changes most, up or down. It's compared with the O at the same site of the perfect film. A film's spectrum would be the mean over all its O. In, Ga and Zn count as bonded to O within 2.65, 2.35 and 2.5 Å, and to H within 2.45, 2.2 and 2.25, and H to O within 1.3.", "film's_making": "The film is modelled by 8 cubic, periodic and stoichiometric cells of 168 atoms, with no surface and no hydrogen of their own. A learned potential cooled each from a melt, at 10 K/ps from 1,900 to 700 K, at no pressure. r²SCAN relaxed the cells to zero pressure, though a cube keeps a shear stress of about 1 GPa, and aged them: it put a vacancy (neutral, and +2) or a proton at each O, or a hydride beside each metal atom, relaxed, undid that and relaxed again, and kept any form that was over 0.04 eV lower with no O–O or metal–metal bond. A wider search can still find lower ones. A sputtered or ALD film isn't made so, and its structure may differ.", "known_errors": "At three sites in r²SCAN with a whole hole, a 3×3×3 mesh in place of the four k-points changed the cross-section by 1% on average, and moved the edge and peaks by at most 0.1 eV, though a faint peak can come or go. No larger cell was tried, and no second code has repeated a spectrum.", "lab_check": "Six measured peaks of crystalline β-Ga₂O₃, In₂O₃ and Mg(OH)₂ were compared with our nearest ones. On the scale that we had fixed beforehand, from the highest peaks of ZnO and MgO, r²SCAN's with a whole hole were 1.0 eV off on average, or 30% of the peaks' spacing, which misses our bar of 15%. That matched different peaks of MgO, so after seeing the spectra we set the scale here on ZnO alone. On it the miss is 0.5 eV (15%) with a whole hole in either functional, which is no fresh test. Half a hole does as well on the oxides, but gives no separate first peak in the hydroxide. The heights weren't checked, and we found no measured spectrum of a film like these or of a defect.", "series": "O K edges: oxygen vacancies in amorphous InGaZnO₄", "cell": {"name": "cell 2, site 148", "atoms_with_no_defect": "In24 Ga24 Zn24 O96", "side_Å": 12.93, "film's_density_g/cm³": 5.84}, "charge": "0", "metals_about_the_vacant_site_in_the_perfect_film": "In2GaZn", "atoms_within_4_Å_of_the_defect_or_described_below,_by_their_numbers_in_this_cell,_xyz_in_Å": "the vacant site: 0.00 0.00 0.00; In 5: -0.87 -0.92 1.62; Zn 64: -2.05 0.58 -0.32; In 13: 0.35 -1.74 -1.53; Ga 24: 1.81 1.16 -1.04; O 112: 0.95 0.19 -2.38; O 93: 2.11 1.30 0.76; O 146: -1.53 -0.83 -1.92; O 142: 0.21 -2.64 0.35; O 126: -1.74 2.47 0.22; O 120: 1.13 2.87 -1.18; Zn 55: -0.87 0.61 -3.14; O 115: 0.39 -0.75 3.36; Ga 33: -0.71 3.37 -1.02; O 78: -3.53 -0.16 0.84; O 135: -1.40 2.34 -2.47; O 129: 3.44 0.30 -1.57; O 131: 2.40 -2.64 -1.37; Zn 53: 1.19 1.08 3.60; In 4: 1.64 3.47 0.97", "about_this_form": ["In r²SCAN this form's highest filled level lies 0.3 to 0.7 eV under the conduction edge. "], "O": "atom 112", "is": "the most changed O within 4 Å", "neighbours_(and_how_many_O_each_metal_has)": "Ga at 1.86 Å (4 O), Zn at 2.02 Å (4 O), In at 2.19 Å (5 O), In at 2.26 Å (6 O)", "from_the_defect_Å": 2.57, "in_the_perfect_film": "Ga at 1.96 Å (5 O), Zn at 1.97 Å (4 O), In at 2.11 Å (6 O), In at 2.23 Å (6 O)", "moved_from_there_Å": 0.09, "initial-state_shift_in_r²SCAN_eV": 1.04, "of_which_the_change_from_the_perfect_film_eV": 0.69, "absorption_in_the_perfect_film": {"cross-section_in_Mb_at_every_0.5_eV_from_528_eV": {"r²SCAN, whole hole": "0.00 0.00 0.00 0.00 0.00 0.00 0.01 0.04 0.14 0.31 0.57 0.83 1.07 1.21 1.05 0.83 0.76 0.71 0.59 0.50 0.61 0.76 0.78 0.74 0.69 0.66 0.68 0.69 0.61 0.51 0.42 0.33 0.28 0.28 0.29 0.29 0.28 0.29 0.30 0.28 0.29", "r²SCAN, half a hole": "0.00 0.00 0.00 0.00 0.00 0.01 0.03 0.09 0.19 0.32 0.48 0.70 1.04 1.23 1.11 0.95 0.92 0.83 0.63 0.62 0.76 0.86 0.88 0.87 0.83 0.85 0.92 0.91 0.82 0.69 0.53 0.41 0.37 0.36 0.35 0.34 0.35 0.35 0.33 0.32 0.30", "LAK, whole hole": "0.00 0.00 0.00 0.00 0.00 0.00 0.01 0.05 0.15 0.33 0.58 0.81 1.03 1.19 1.05 0.83 0.75 0.69 0.56 0.48 0.59 0.72 0.73 0.70 0.65 0.62 0.64 0.67 0.60 0.50 0.41 0.32 0.28 0.28 0.29 0.29 0.29 0.29 0.29 0.28 0.28"}, "peaks_in_eV_(and_Mb)": {"r²SCAN, whole hole": "534.5 (1.21), 538.8 (0.78)", "r²SCAN, half a hole": "534.5 (1.23), 539.1 (0.88), 541.2 (0.93)", "LAK, whole hole": "534.5 (1.19), 538.7 (0.74), 541.4 (0.67)"}, "edge_eV": {"r²SCAN, whole hole": 532.35, "r²SCAN, half a hole": 532.26, "LAK, whole hole": 532.3}, "mean_energy_eV": {"r²SCAN, whole hole": 538.6, "r²SCAN, half a hole": 538.89, "LAK, whole hole": 538.58}}, "absorption_with_the_defect": {"cross-section_in_Mb_at_every_0.5_eV_from_528_eV": {"r²SCAN, whole hole": "0.00 0.00 0.00 0.00 0.00 0.00 0.01 0.05 0.19 0.47 0.85 0.97 0.96 1.04 1.02 0.88 0.74 0.73 0.72 0.60 0.49 0.55 0.67 0.66 0.58 0.52 0.47 0.47 0.48 0.46 0.44 0.42 0.39 0.36 0.35 0.36 0.36 0.35 0.34 0.37 0.38", "r²SCAN, half a hole": "0.00 0.00 0.00 0.00 0.00 0.00 0.02 0.09 0.27 0.56 0.80 0.88 1.02 1.16 1.12 0.95 0.90 0.95 0.86 0.65 0.62 0.76 0.82 0.77 0.70 0.63 0.61 0.62 0.59 0.56 0.54 0.51 0.46 0.43 0.43 0.43 0.41 0.39 0.41 0.43 0.42", "LAK, whole hole": "0.00 0.00 0.00 0.00 0.00 0.00 0.01 0.07 0.21 0.49 0.85 0.93 0.92 1.00 1.00 0.88 0.74 0.72 0.69 0.56 0.46 0.53 0.64 0.62 0.55 0.50 0.45 0.44 0.46 0.45 0.43 0.41 0.39 0.36 0.34 0.35 0.36 0.34 0.33 0.37 0.38"}, "peaks_in_eV_(and_Mb)": {"r²SCAN, whole hole": "534.7 (1.05), 539.2 (0.69)", "r²SCAN, half a hole": "534.6 (1.17), 536.5 (0.95), 538.9 (0.82)", "LAK, whole hole": "533.3 (0.94), 534.8 (1.01), 539.1 (0.64)"}, "edge_eV": {"r²SCAN, whole hole": 532.13, "r²SCAN, half a hole": 531.97, "LAK, whole hole": 532.09}, "mean_energy_eV": {"r²SCAN, whole hole": 538.61, "r²SCAN, half a hole": 538.76, "LAK, whole hole": 538.59}}, "change_from_the_perfect_film_eV": {"edge": {"r²SCAN, whole hole": -0.22, "r²SCAN, half a hole": -0.29, "LAK, whole hole": -0.21}, "mean energy": {"r²SCAN, whole hole": 0.01, "r²SCAN, half a hole": -0.13, "LAK, whole hole": 0.01}}, "run_times": ["r²SCAN ground state, with core levels and field gradients, in VASP, 2 runs (167 to 168 atoms): 554 to 1,333 s each on 16 vCPUs (AMD EPYC, Intel Xeon).", "r²SCAN single point with a core hole, and its absorption at that density, in VASP, 2 runs (167 to 168 atoms): 1,405 to 1,839 s each on 16 vCPUs (Intel Xeon).", "r²SCAN single point with half a core hole, and its absorption at that density, in VASP, 2 runs (167 to 168 atoms): 2,409 to 2,435 s each on 16 vCPUs (AMD EPYC).", "LAK single point with a core hole, and its absorption at that density, in VASP, 2 runs (167 to 168 atoms): 1,642 to 4,454 s each on 16 vCPUs (AMD EPYC).", "LAK ground state, with core levels and field gradients, in VASP, 2 runs (167 to 168 atoms): 508 to 1,139 s each on 16 vCPUs (AMD EPYC, Intel Xeon)."]}